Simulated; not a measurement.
{"material": "amorphous SiO₂/largely crystalline HfO₂ with an oxide layer of 50% Al and 50% Lu", "family": "dipole layers between amorphous silica and largely crystalline hafnia", "design": {"dopant": "Al", "codopant": "Lu", "share": 50}, "added_cations_1e14_per_cm2": {"Al": 3.63, "Lu": 3.63}, "method": "Learned potentials made this structure. NEP89 quenched the two films, and PET-MAD relaxed them, and then, with every mass set to 25 u, melted the middle of the stack at 5000 K, held it at 3200 K for 4.5 ps, cooled it to 1400 K in 9 ps and then to 100 K, and relaxed it. r²SCAN at 500 eV (PAW, Γ point, dipole correction) then relaxed it for up to 12 steps, towards 0.12 eV/Å. Atoms tagged 0 stayed where the potentials put them, and those tagged 2 moved as one body. The undoped stacks' and crystalline oxides' values were calculated beforehand in the DFT code, with the same PAW files. A threshold shift is the vacuum step of a blank, which is the same stack with a layer of HfO₂, less this stack's.", "check_against_measurements": "This method missed its check: for six elements, differences between mean shifts were 0.32 V off, where 0.25 was allowed and predicting no change gives 0.44. That supports a large change's direction, and not its size. The other quantities are unchecked. Measured with Al alone, in other stacks: +40 mV for each 10¹⁴/cm² (Suarez-Segovia et al., IEEE Electron Device Letters), and +0.12 V for 0.56 nm of its oxide (Zheng et al., IEEE Transactions on Electron Devices, 2022). No measured shift was compared for Lu.", "limits": "There is no silicon channel, gate metal or fixed charge, and the layer was put at the interface by hand. The potentials have no explicit long-range electrostatics. PET-MAD's energies favour large dipoles more than r²SCAN's do, so it probably exaggerates differences between layers. The slab's free faces can set its gap. The melt's height is fixed by an assumed volume for each oxide, which the added thickness mostly repeats.", "note": "This is one small glass. Its step scatters from glass to glass by 0.6 to 1.2 V, depending on the layer, so only the mean of many is a prediction. A state's shares are as the DFT code divides it among the atoms, and another division would give other shares.", "zero_of_the_shifts": "The blank only adds HfO₂ to HfO₂, which should shift nothing, yet its vacuum step lies 0.26 ± 0.05 V from that of the stack with no layer, for an unknown cause. So the zero of these shifts is unsure by about that much, and those from the blank were mostly more negative than the measured ones. This layer's mean shift is negative from the blank and positive from the stack with no layer, so the calculation doesn't show which way it moves a threshold.", "threshold_shift_of_all_cells_V": {"mean": -0.135, "standard_error": 0.084, "cells": 128, "mean_from_the_stack_with_no_layer": 0.13}, "r2SCAN": {"vacuum_step_hafnia_less_silica_eV": -0.528, "slab_gap_eV": 4.378, "highest_filled_state_shares": {"O": 0.92, "Si": 0.0, "Hf": 0.06, "Lu": 0.01, "Al": 0.01}, "lowest_empty_state_shares": {"O": 0.53, "Si": 0.08, "Hf": 0.35, "Lu": 0.02, "Al": 0.02}, "threshold_shift_V": -1.297, "largest_force_left_eV_per_angstrom": 0.269, "dopants": {"Al": {"effective_coordination_number": 4.06, "oxygen_bond_angstrom": 1.796, "share_of_its_oxygens_on_Si": 0.5, "share_of_its_oxygens_on_Hf": 0.56}, "Lu": {"effective_coordination_number": 4.64, "oxygen_bond_angstrom": 2.165, "share_of_its_oxygens_on_Si": 0.61, "share_of_its_oxygens_on_Hf": 0.39}}, "Si_O_Si_bridges": 39, "oxygens_on_one_Si": 18, "O_O_bonds": 0}, "structure_from_the_learned_potentials": {"cell_angstrom": [10.5, 10.5, 29.0], "elements": "O Si O O O O O O Si Si O O O Si O O O Si O O Si O O O Si Si O Si Si Si Si O O O O O O Si Si O Si O Si O O O O O Si Si O O O Si O O O Si O O Si O Si O O Si Si O O O O O Hf O O O Hf O O O O O O O O O Hf O Hf O O O O O O O Hf O O O O O Hf O Hf O O O Hf O Hf Hf Hf O O O Hf O Hf Hf O O O Hf Hf O Hf O Hf O O Hf O O O Hf O Hf Hf Hf O Hf O O Lu O O O Al Al O O O O Lu Al Al O Lu O O O O Lu", "tags": "11000011000111110101000110110001100010001001010111000100100101010110100021211122221122221212212211122111121222221212111121122122212211111212211111111111111111111111", "positions_angstrom": [[5.699, 4.892, 12.628], [0.686, 1.353, 9.469], [7.84, 9.416, 5.868], [8.157, 5.403, 7.658], [1.144, 0.239, 6.115], [3.814, 4.537, 5.856], [7.503, 8.833, 10.201], [6.695, 0.883, 9.984], [5.002, 1.686, 6.391], [2.759, 5.348, 6.818], [5.724, 2.92, 5.645], [8.895, 0.69, 17.776], [4.952, 9.4, 10.454], [6.401, 1.305, 15.169], [0.577, 7.752, 13.162], [1.63, 6.622, 15.955], [7.448, 3.324, 9.166], [9.534, 7.473, 13.786], [1.737, 1.59, 8.237], [2.789, 8.551, 11.907], [8.158, 5.497, 6.03], [0.932, 2.723, 5.917], [3.029, 6.828, 6.237], [9.302, 4.854, 10.06], [8.549, 8.857, 11.453], [9.995, 9.21, 8.921], [10.094, 8.742, 10.566], [4.965, 5.322, 14.032], [6.322, 9.556, 6.434], [4.019, 7.942, 6.852], [8.679, 4.283, 8.708], [5.312, 5.591, 10.176], [8.61, 7.555, 12.398], [1.177, 5.092, 6.717], [6.14, 9.698, 8.052], [0.122, 8.522, 5.872], [4.068, 4.064, 14.633], [4.744, 5.787, 8.714], [5.435, 4.437, 6.099], [9.903, 0.354, 8.97], [10.097, 3.888, 11.158], [5.652, 0.36, 5.774], [0.051, 3.935, 6.495], [9.079, 3.03, 12.062], [9.838, 3.474, 7.89], [5.474, 2.982, 10.626], [8.956, 8.503, 7.908], [1.521, 0.51, 10.627], [2.149, 0.918, 12.119], [6.186, 2.328, 9.306], [4.578, 7.365, 8.289], [5.369, 8.294, 6.021], [9.338, 4.465, 5.541], [4.198, 9.416, 11.911], [8.583, 6.984, 5.63], [2.973, 9.179, 6.762], [0.296, 2.713, 10.193], [1.333, 9.26, 6.719], [5.412, 1.902, 7.936], [5.192, 8.968, 13.082], [9.041, 8.372, 6.286], [9.542, 0.848, 15.207], [1.845, 1.586, 6.617], [8.543, 10.284, 12.118], [5.596, 4.886, 7.661], [4.918, 4.431, 11.275], [6.292, 9.779, 9.656], [3.397, 1.702, 6.208], [3.71, 0.484, 12.104], [3.217, 5.222, 8.401], [0.969, 8.95, 8.276], [6.674, 5.241, 5.401], [6.296, 7.714, 23.173], [3.888, 3.704, 17.642], [10.252, 5.975, 23.546], [3.483, 7.828, 17.973], [1.585, 7.93, 17.579], [2.085, 1.552, 16.125], [2.194, 9.471, 23.594], [4.999, 9.463, 23.543], [2.513, 4.216, 21.77], [10.293, 4.227, 21.583], [6.347, 10.498, 18.44], [6.079, 4.885, 17.756], [2.195, 5.966, 23.588], [7.768, 0.717, 21.782], [6.294, 0.714, 23.17], [7.44, 9.468, 23.599], [5.038, 4.089, 19.373], [10.299, 0.718, 21.586], [0.358, 6.554, 18.387], [10.245, 2.479, 23.537], [2.518, 0.716, 21.778], [3.674, 0.763, 17.853], [5.049, 7.708, 21.585], [7.771, 7.721, 21.789], [4.872, 7.694, 19.367], [8.874, 5.934, 19.966], [4.799, 1.632, 15.508], [5.042, 4.213, 21.577], [2.188, 2.47, 23.588], [1.27, 1.308, 19.191], [10.016, 0.564, 19.444], [3.718, 2.543, 19.88], [5.302, 3.66, 16.23], [10.301, 7.732, 21.594], [0.866, 3.902, 17.909], [7.765, 4.222, 21.777], [3.633, 5.965, 22.06], [7.436, 2.468, 23.588], [8.883, 5.971, 22.073], [1.045, 4.22, 23.166], [9.606, 9.728, 16.244], [5.048, 0.71, 21.582], [4.078, 9.455, 20.006], [4.998, 5.959, 23.538], [7.114, 6.511, 16.853], [0.565, 4.817, 11.981], [9.186, 7.756, 19.082], [2.301, 2.407, 18.009], [4.994, 2.466, 23.535], [6.032, 7.693, 15.809], [0.191, 9.23, 18.432], [1.051, 7.721, 23.176], [1.045, 0.72, 23.171], [6.718, 7.332, 18.693], [3.634, 9.467, 22.065], [7.441, 5.964, 23.598], [8.878, 2.471, 22.063], [4.156, 5.892, 19.9], [10.25, 9.479, 23.557], [3.629, 2.467, 22.059], [6.674, 10.255, 15.274], [6.156, 5.243, 15.189], [8.803, 9.478, 20.038], [0.117, 5.279, 16.199], [0.784, 3.92, 14.961], [6.291, 4.215, 23.165], [4.884, 0.723, 19.444], [8.887, 9.471, 22.077], [2.519, 7.719, 21.782], [9.798, 4.354, 19.128], [3.384, 4.315, 11.527], [1.074, 9.15, 15.985], [2.177, 4.455, 13.196], [1.239, 10.374, 13.019], [9.072, 8.724, 14.64], [3.801, 6.443, 13.877], [5.514, 9.02, 14.84], [3.555, 0.534, 16.123], [6.28, 2.458, 19.127], [9.163, 2.529, 19.777], [8.918, 4.912, 17.369], [8.705, 7.868, 17.153], [2.428, 8.03, 14.464], [7.302, 1.412, 18.03], [1.049, 8.951, 11.921], [6.936, 2.241, 16.458], [7.635, 1.646, 12.065], [6.723, 2.042, 13.809], [9.509, 6.156, 14.719], [3.815, 9.5, 15.318], [1.877, 2.319, 12.821], [0.664, 1.836, 14.598]]}, "structure_after_r2SCAN": {"cell_angstrom": [10.5, 10.5, 29.0], "elements": "O Si O O O O O O Si Si O O O Si O O O Si O O Si O O O Si Si O Si Si Si Si O O O O O O Si Si O Si O Si O O O O O Si Si O O O Si O O O Si O O Si O Si O O Si Si O O O O O Hf O O O Hf O O O O O O O O O Hf O Hf O O O O O O O Hf O O O O O Hf O Hf O O O Hf O Hf Hf Hf O O O Hf O Hf Hf O O O Hf Hf O Hf O Hf O O Hf O O O Hf O Hf Hf Hf O Hf O O Lu O O O Al Al O O O O Lu Al Al O Lu O O O O Lu", "tags": "11000011000111110101000110110001100010001001010111000100100101010110100021211122221122221212212211122111121222221212111121122122212211111212211111111111111111111111", "positions_angstrom": [[5.477, 4.846, 12.662], [0.689, 1.328, 9.451], [7.84, 9.416, 5.868], [8.157, 5.403, 7.658], [1.144, 0.239, 6.115], [3.814, 4.537, 5.856], [7.416, 8.773, 10.106], [6.638, 0.858, 9.99], [5.002, 1.686, 6.391], [2.759, 5.348, 6.818], [5.724, 2.92, 5.645], [8.167, 0.196, 17.534], [4.859, 9.37, 10.391], [6.026, 1.004, 15.161], [0.365, 7.537, 13.258], [0.765, 6.088, 16.062], [7.448, 3.324, 9.166], [9.227, 7.124, 13.557], [1.737, 1.59, 8.237], [2.647, 8.341, 11.619], [8.158, 5.497, 6.03], [0.932, 2.723, 5.917], [3.029, 6.828, 6.237], [9.22, 4.77, 10.121], [8.464, 8.728, 11.337], [9.995, 9.21, 8.921], [10.038, 8.681, 10.525], [4.655, 5.065, 14.059], [6.322, 9.556, 6.434], [4.019, 7.942, 6.852], [8.679, 4.283, 8.708], [5.239, 5.557, 10.196], [8.532, 7.306, 12.066], [1.177, 5.092, 6.717], [6.14, 9.698, 8.052], [0.122, 8.522, 5.872], [3.811, 3.696, 14.47], [4.744, 5.787, 8.714], [5.435, 4.437, 6.099], [9.903, 0.354, 8.97], [9.994, 3.757, 11.19], [5.652, 0.36, 5.774], [0.051, 3.935, 6.495], [9.079, 2.783, 12.145], [9.838, 3.474, 7.89], [5.438, 2.969, 10.617], [8.956, 8.503, 7.908], [1.612, 0.476, 10.471], [2.055, 0.694, 12.019], [6.179, 2.33, 9.309], [4.578, 7.365, 8.289], [5.369, 8.294, 6.021], [9.338, 4.465, 5.541], [4.039, 9.178, 11.814], [8.583, 6.984, 5.63], [2.973, 9.179, 6.762], [0.204, 2.647, 10.191], [1.333, 9.26, 6.719], [5.412, 1.902, 7.936], [5.048, 8.649, 12.933], [9.041, 8.372, 6.286], [9.005, 0.513, 14.92], [1.845, 1.586, 6.617], [8.398, 10.118, 12.083], [5.596, 4.886, 7.661], [4.779, 4.385, 11.261], [6.215, 9.756, 9.646], [3.397, 1.702, 6.208], [3.583, 0.217, 12.195], [3.217, 5.222, 8.401], [0.969, 8.95, 8.276], [6.674, 5.241, 5.401], [5.139, 7.392, 22.856], [3.04, 3.376, 17.274], [9.095, 5.654, 23.229], [2.618, 7.509, 17.425], [0.644, 7.422, 17.68], [1.478, 1.169, 15.64], [1.037, 9.15, 23.276], [3.842, 9.141, 23.226], [1.355, 3.894, 21.452], [9.136, 3.906, 21.266], [5.65, 10.367, 18.434], [5.184, 4.688, 17.712], [1.038, 5.644, 23.27], [6.611, 0.396, 21.465], [5.137, 0.393, 22.852], [6.283, 9.146, 23.282], [3.937, 3.825, 19.123], [9.142, 0.397, 21.269], [-0.474, 6.026, 18.653], [9.087, 2.157, 23.22], [1.361, 0.395, 21.461], [2.908, 0.469, 17.507], [3.892, 7.387, 21.267], [6.614, 7.4, 21.471], [3.831, 7.396, 19.051], [7.706, 5.562, 19.649], [4.399, 1.278, 15.381], [3.885, 3.892, 21.26], [1.031, 2.149, 23.271], [0.386, 0.99, 18.741], [9.253, 0.105, 19.182], [2.658, 2.23, 19.55], [4.775, 3.304, 16.227], [9.144, 7.411, 21.276], [-0.052, 3.507, 17.574], [6.608, 3.901, 21.459], [2.476, 5.644, 21.743], [6.278, 2.146, 23.271], [7.726, 5.65, 21.755], [-0.112, 3.898, 22.849], [8.767, 9.405, 15.949], [3.891, 0.388, 21.264], [3.041, 9.153, 19.645], [3.84, 5.637, 23.221], [6.406, 6.228, 16.86], [0.423, 4.729, 11.994], [8.389, 7.424, 19.123], [1.449, 2.05, 17.542], [3.836, 2.145, 23.218], [5.466, 7.351, 15.605], [-0.441, 8.738, 18.788], [-0.107, 7.4, 22.859], [-0.112, 0.398, 22.854], [5.686, 7.179, 18.508], [2.477, 9.145, 21.748], [6.283, 5.643, 23.28], [7.721, 2.15, 21.746], [2.974, 5.633, 19.575], [9.093, 9.158, 23.24], [2.472, 2.146, 21.741], [6.323, 9.932, 15.28], [5.769, 4.877, 15.253], [7.771, 9.197, 19.756], [-0.626, 4.733, 15.841], [0.338, 3.508, 14.692], [5.133, 3.894, 22.848], [3.996, 0.455, 19.152], [7.73, 9.15, 21.76], [1.362, 7.397, 21.464], [8.914, 4.118, 18.829], [3.243, 4.213, 11.471], [0.219, 8.666, 16.126], [1.997, 4.162, 13.178], [0.989, 10.18, 12.788], [8.476, 8.244, 14.4], [3.371, 6.094, 14.01], [5.119, 8.743, 14.689], [3.005, 0.274, 15.78], [5.235, 2.282, 18.842], [8.018, 2.135, 19.313], [8.108, 4.665, 17.066], [8.055, 7.522, 17.148], [2.01, 7.529, 14.966], [6.709, 1.267, 18.142], [0.966, 8.603, 11.964], [6.463, 1.976, 16.448], [7.481, 1.483, 12.106], [6.423, 1.717, 13.799], [9.07, 5.71, 14.274], [3.378, 9.217, 15.069], [1.734, 2.094, 12.685], [0.058, 1.496, 14.06]]}, "run_times": ["melt and quench of 2 cells with the learned potential PET-MAD, 64 runs (164 atoms): 1,995 to 9,779 s each on 4 vCPUs (AMD EPYC, Intel Xeon).", "r²SCAN relaxation, 128 runs (164 atoms): 112 to 1,323 s each on 16 vCPUs (AMD EPYC, Intel Xeon).", "HSE06 single point, 4 runs (164 atoms): 465 to 847 s each on 16 vCPUs (AMD EPYC, Intel Xeon)."]}